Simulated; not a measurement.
{"formula": "ScZrAg", "space_group": "C2/m", "property": "optical response and colour of a metal", "method": {"name": "r²SCAN", "program": "dft", "known_error": "In our tests on 21 metals, its reflectance near 633 nm missed the measured one by 4 percentage points in the median, but by 19 to 28 in copper, TiN and AuAl₂, and in an earlier test by 38 in VN."}, "notes": ["The spectrum is that of independent particles, without local fields or spin–orbit coupling. The free electrons' damping isn't calculated, but taken as 0.1 eV. The transitions between bands are smeared by 0.1 eV, and their lifetimes, which would smooth peaks and dips, are left out.", "A reflectance is a flat surface's at normal incidence, and the colour is that of its mirror reflection in daylight. They and ε are means over polarisations. The film is free-standing and has that mean ε, and the sunlight is AM1.5G. The sphere is far smaller than the wavelength, and a value for a range is a mean over photon energy.", "r²SCAN puts the filled d bands of Ag too high, so any transitions from them begin too low, in a true metal by some tenths of an eV.", "The lowest plasmon is taken as the first energy at which ε₁ rises through zero with an ε₂ under 2, or under 5 if that zero is sharp. The strongest peak of energy loss can lie far higher. Over 8 eV ε₁ often grazes zero, so the plasmon can be many eV wide, and another zero could have counted. Its energy hasn't been tested against measurement."], "structure": {"cell": {"a": 10.179, "b": 3.217, "c": 8.506, "beta": 114.2}, "sites": [["Sc", "4i", 0.0019, 0, 0.2111], ["Zr", "4i", 0.347, 0, 0.438], ["Ag", "4i", 0.3149, 0, 0.9041]], "relaxed_in": "r²SCAN", "starting_structure": "a calculated one from the Alexandria database"}, "values": {"unscreened_plasma_energy_of_free_electrons_eV": 2.61, "least_unscreened_plasma_energy_over_polarisations_eV": 2.5, "polarisation_of_plasmon_and_onset": "none, as they are those of the mean ε", "lowest_plasmon_eV": 11.77, "interband_onset_eV": null, "reflectance_percent": {"450 nm": 57, "550 nm": 58, "633 nm": 60, "650 nm": 61}, "permittivity_at_633_nm": {"ε1": -4.9, "ε2": 23}, "interband_ε2": {"0.5 eV": 59, "0.75 eV": 50, "1 eV": 43, "1.25 eV": 36, "1.5 eV": 33, "2 eV": 22, "3 eV": 13, "5 eV": 4.9}, "plasmonic_quality_−ε1/ε2_at_633_nm": 0.21, "colour_CIELAB": {"L*": 81, "a*": 1, "b*": 1, "C*": 2}, "sunlight_absorbed_by_an_opaque_piece_percent": 39, "daylight_through_a_10_nm_film_percent": 22, "width_of_hyperbolic_range_eV": 0.0, "absorption_of_a_small_sphere_in_water_um2_per_um3": {"400 to 700 nm": 16, "700 to 1350 nm": 4.1}, "mean_interband_ε2_from_800_to_2500_nm": 43}, "ground_state": {"method": "r²SCAN", "program": "dft", "energy_above_hull_meV_per_atom": 52, "magnetic_order": "none"}, "notes_on_the_results": {"notes": ["The free electrons' plasma energy is 2.61 eV (2.8 at 6° from c, 2.6 along b and 2.5 nearly perpendicular to the bc plane). The mean ε₁ first rises through zero at 0.27 eV, but with an ε₂ of 86 that is too damped to count as a plasmon. The lowest zero that is sharp, or has little loss, is the plasmon at 11.77 eV.", "Up to 8 eV, the mean ε₂ of the transitions between bands has a local peak of 6.4 at 5.9 eV. It is already over 1 at 0.3 eV, the lowest energy that is looked at, so no onset is given. A clear window, in which it stays under 1 just above the plasmon, is looked for only where the plasmon lies under 5 eV.", "At 633 nm, by axis, ε is −14 + 24i at 20° from c, −2.5 + 21i along b and 1.7 + 24i at 44° from a. Depending on the polarisation, the reflectance runs from 57 to 67%, a contrast of 10 points.", "Between 0.5 and 5 eV, a small sphere of it in water absorbs with its most prominent peak at 4.72 eV, where its cross-section for each volume is 88 μm² per μm³ and ε is −2.6 + 5.3i for the polarisation that absorbs most. The sphere's plasmon needs ε₁ near −3.5 and a small ε₂.", "From 0.91 eV to 2.37 eV, ε₁ is negative for one polarisation and positive for another, and that is the widest of several such stretches. But to count as hyperbolic it has to be larger in size than ε₂ in both, and no such range is 0.05 eV wide. Within that stretch it comes nearest at 1.59 eV, where ε is −5.1 + 32i at 9° from c and 6.1 + 37i nearly perpendicular to the bc plane."]}, "run_times": {"this_property": ["r²SCAN single point with independent-particle optics (6 atoms, 540 k-points, 100 bands, k·p interpolation between the k-points): 68 s on 4 vCPUs (AMD EPYC)."]}}